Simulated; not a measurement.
{"reaction": "TiI2 → TiI + I", "what": "Loss of I from titanium diiodide as a radical, in the gas", "about": "Each species is calculated as one uncharged molecule in vacuum, in its lowest form found, whatever its form in a real solid, liquid or vapour. Molecules are chosen to fill series, and some have never been made.", "series": ["Loss of I from MI2 as a radical, in the gas", "Loss of X from TiX2 as a radical, in the gas", "Loss of I from TiIₙ as a radical, in the gas"], "method": {"program": "The DFT code, in Gaussian basis sets, with all electrons and scalar relativity (X2C).", "structures": "Shapes, conformers and spins were searched with the learned potential OrbMol-v2. The lowest few of each spin were then relaxed in PBE0-D3(BJ), which also gave the harmonic vibrations. That used x2c-TZVPPall on C and H, and the energies' basis on other atoms.", "energies": "Single points on those structures, each with a search for lower electronic states, in x2c-TZVPPall (quadruple zeta from K on) with added diffuse functions, and with no counterpoise correction. Open shells are unrestricted, and so is a singlet where that lowers it. Each species has the spin that is lowest in ωB97M-V, which is the main method. ωB97M(2) is a double hybrid. Its second-order term can fail badly for a partly filled d shell, above all in the first row.", "CCSD(T)": "On restricted Hartree–Fock orbitals, in x2c-TZVPPall, plus MP2's change on going to x2c-QZVPPall with added diffuse functions. Hf to Hg instead have cc-pwCVTZ-PP and cc-pwCVQZ-PP, with core potentials. The valence is correlated, with any shells just under it, and the rest is frozen. It isn't extrapolated to a complete basis.", "thermal_terms": "An ideal gas at 1 bar, of rigid rotors with PBE0-D3(BJ)'s unscaled harmonic vibrations. The entropy of modes under about 100 cm⁻¹ is damped by Grimme's formula. Only one conformer counts, so entropies and free energies of floppy molecules are rough. All the methods share these terms, and the spin–orbit shift.", "charges_and_bond_orders": "Intrinsic charges and spin populations come from the DFT code's own form of intrinsic atomic orbitals, and bond orders are Wiberg–Mayer indices in similar orbitals.", "spin_orbit_coupling": "Its shift is that of self-consistent two-component PBE0, in a triple-zeta basis with spin–orbit core potentials on heavy atoms. A light degenerate radical has its first-order lowering instead, and a free F, Cl or Br atom has its hydride's shift plus that lowering (an atom's from the DFT code's built-in PBE atom)."}, "check_against_measurements": "On 30 measured transition metals' bond enthalpies (nearly all to F, Cl or methyl, and none of them to Zr or Hf), ωB97M-V is off by a mean of 18 kJ/mol (4.8%), and passes the marks that were set beforehand. Its changes between like molecules are 23% off, and 47 of the 49 clear ones have the right sign. The other methods' mean errors are PBE0-D3(BJ) 3.7%, r²SCAN-D4 6.2%, ωB97M(2) 5.3%, CCSD(T) 3.8% on 25. CCSD(T)'s leaves out 1 case with a free Cu atom or opposed spins, withheld by a rule made after this check showed that such values can be far off.", "check_of_the_search": "Of 139 random reactions that were searched again, with 2.5 times the effort and other random starts, 0 of 263 species and 2 of 32 saddles came out over 4 kJ/mol lower. The largest fall in a barrier was 41 kJ/mol (13%). The reaction enthalpies moved by a mean of 0.1 kJ/mol (0.04%). That leaves out 1 whose repeat hadn't ended.", "doubts": ["Some of these results are doubtful; see the notes after them."], "products_less_reactants": {"enthalpy_at_298_K_kJ_per_mol": {"ωB97M-V": 333.9, "PBE0-D3(BJ)": 339.3, "r²SCAN-D4": 338.0, "ωB97M(2)": 357.6, "CCSD(T)": 361.2}, "agreement": "The 5 values agree on its sign. They span 27 kJ/mol, or 8% of ωB97M-V's.", "its_parts_kJ_per_mol": {"ωB97M-V electronic energy": 367.1, "spin–orbit shift": -32.0, "PBE0-D3(BJ) zero-point energy": -1.7, "heating to 298 K": 0.5}, "PBE0-D3(BJ)_entropy_at_298_K_J_per_mol_K": 119, "ωB97M-V_Gibbs_energy_at_1_bar_kJ_per_mol": {"298 K": 298, "500 K": 272, "700 K": 246}, "D3(BJ)_dispersion's_part_of_PBE0's_value_kJ_per_mol": 4.5}, "the_broken_bond_in_PBE0-D3(BJ)": {"ligand": "I", "distances_Å": {"Ti–I": 2.597}, "bond_order": 0.87, "relaxed_force_constant_N_per_m": 146, "ligand's_intrinsic_charge_e": -0.47, "ligand's_Bader_charge_e": -0.64, "electronic_energy_to_part_the_unrelaxed_fragments_kJ_per_mol": 372, "their_relaxation_afterwards_kJ_per_mol": {"the rest": 0, "the ligand": 0}}, "ceilings_on_the_rate": {"method": "A rough ceiling, as no path was searched: the equilibrium constant, times the rate at which the two products would rejoin if every collision of hard spheres 5 Å across did so, and at most kT/h. A barrier to rejoining, a change of spin or the need to line up makes the real rate lower, perhaps by powers of ten. It's the forward rate alone, in the high-pressure limit, so a small molecule at a reactor's pressure can be far slower, and a surface far faster. The rates aren't checked against measurements, and an error of 10 kJ/mol changes one 8-fold at 300 °C. The methods share their entropies, whose error can be tenfold too, and isn't in the spread.", "200 °C": {"log10_of_the_rate_per_s": {"ωB97M-V": -20.8, "PBE0-D3(BJ)": -21.4, "r²SCAN-D4": -21.2, "ωB97M(2)": -23.4, "CCSD(T)": -23.8}, "spread_across_methods_in_powers_of_ten": 3.0, "in_ωB97M-V": {"set_by": "the products' parting", "ΔH_kJ_per_mol": 334, "log10_of_the_prefactor_of_exp(−ΔH/RT)_per_s": 16.1}}, "300 °C": {"log10_of_the_rate_per_s": {"ωB97M-V": -14.3, "PBE0-D3(BJ)": -14.8, "r²SCAN-D4": -14.7, "ωB97M(2)": -16.5, "CCSD(T)": -16.8}, "spread_across_methods_in_powers_of_ten": 2.5, "in_ωB97M-V": {"set_by": "the products' parting", "ΔH_kJ_per_mol": 334, "log10_of_the_prefactor_of_exp(−ΔH/RT)_per_s": 16.1}}, "400 °C": {"log10_of_the_rate_per_s": {"ωB97M-V": -9.8, "PBE0-D3(BJ)": -10.2, "r²SCAN-D4": -10.1, "ωB97M(2)": -11.6, "CCSD(T)": -11.9}, "spread_across_methods_in_powers_of_ten": 2.1, "in_ωB97M-V": {"set_by": "the products' parting", "ΔH_kJ_per_mol": 333, "log10_of_the_prefactor_of_exp(−ΔH/RT)_per_s": 16.1}}}, "species": [{"species": "TiI2", "name": "titanium diiodide", "formula": "I2Ti", "spin": "triplet", "⟨S²⟩_in_ωB97M-V": 2.005, "spins_tried": ["singlet", "triplet"], "electronic_energies_of_other_low_spins_over_this_one_kJ_per_mol": {"broken-symmetry singlet (a mixture of spins, with ⟨S²⟩ = 1.00 in ωB97M-V)": {"ωB97M-V": 36.0, "PBE0-D3(BJ)": 40.3, "r²SCAN-D4": 46.2, "ωB97M(2)": 39.2}}, "starts_relaxed": {"by the learned potential": 14, "by DFT, until clearly higher": 6}, "in_PBE0-D3(BJ)": {"bonds_to_the_centre": [{"ligand": "I", "count": 2, "distances_Å": {"Ti–I": 2.597}, "bond_order": 0.87, "relaxed_force_constant_N_per_m": 146, "ligand's_intrinsic_charge_e": -0.47}], "angles_degrees": {"I–Ti–I": [180]}, "centre's_charge_e": {"intrinsic": 0.94, "Bader": 1.29}, "centre's_intrinsic_spin_population": 2.12, "dipole_moment_D": 0.0, "highest_filled_level_eV": -6.7, "orbital_gap_eV": 3.77, "zero_point_energy_kJ_per_mol": 3.2, "entropy_at_298_K_J_per_mol_K": 331, "strongest_harmonic_infrared_bands_[cm⁻¹,km/mol]": [[340, 144]], "atoms_Å": "Ti 0.000 0.000 0.000; I -2.175 0.416 1.355; I 2.176 -0.415 -1.355"}}, {"species": "TiI", "name": "titanium monoiodide", "formula": "ITi", "spin": "quartet", "⟨S²⟩_in_ωB97M-V": 3.755, "spins_tried": ["doublet", "quartet"], "electronic_energies_of_other_low_spins_over_this_one_kJ_per_mol": {"broken-symmetry doublet (a mixture of spins, with ⟨S²⟩ = 1.50 in ωB97M-V)": {"ωB97M-V": 33.7, "PBE0-D3(BJ)": 56.0, "r²SCAN-D4": 59.2, "ωB97M(2)": 33.1}}, "starts_relaxed": {"by the learned potential": 18, "by DFT, until clearly higher": 2}, "in_PBE0-D3(BJ)": {"bonds_to_the_centre": [{"ligand": "I", "count": 1, "distances_Å": {"Ti–I": 2.622}, "bond_order": 0.87, "relaxed_force_constant_N_per_m": 132, "ligand's_intrinsic_charge_e": -0.52}], "centre's_charge_e": {"intrinsic": 0.52, "Bader": 0.67}, "centre's_intrinsic_spin_population": 3.01, "dipole_moment_D": 4.57, "highest_filled_level_eV": -5.24, "orbital_gap_eV": 2.99, "zero_point_energy_kJ_per_mol": 1.5, "entropy_at_298_K_J_per_mol_K": 270, "strongest_harmonic_infrared_bands_[cm⁻¹,km/mol]": [[254, 21]], "atoms_Å": "Ti 0.000 0.000 0.000; I -1.702 -1.971 -0.309"}}, {"species": "I", "name": "iodine atom", "formula": "I", "smiles": "[I]", "spin": "doublet", "⟨S²⟩_in_ωB97M-V": 0.753}], "notes_on_the_results": {"doubts": ["ωB97M-V's reaction energy is 27 kJ/mol below CCSD(T)'s 394 (both electronic), so the main value is unsure."]}, "run_times": ["search over shapes, conformers and spins, with the learned potential OrbMol-v2, 2 runs (2 to 3 atoms): 12 to 13 s each on 4 vCPUs (AMD EPYC).", "PBE0-D3(BJ) relaxations and vibrations, in the DFT code, 3 runs (1 to 3 atoms): 6 to 2,073 s each on 4 vCPUs (AMD EPYC).", "single points in four functionals, with PBE0's charges and bond orders, in the DFT code, 5 runs (1 to 3 atoms): 7 to 423 s each on 4 vCPUs (AMD EPYC).", "PBE0 single points without and with spin–orbit coupling, in the DFT code, 3 runs (1 to 3 atoms): 4 to 43 s each on 4 vCPUs (AMD EPYC).", "CCSD(T) in a triple-zeta basis, and MP2 in a quadruple-zeta one, in the DFT code (3 atoms): 212 s on 8 vCPUs (AMD EPYC).", "CCSD(T) in a triple-zeta basis, and MP2 in a quadruple-zeta one, in the DFT code, 2 runs (1 to 2 atoms): 5 to 178 s each on 4 vCPUs (AMD EPYC).", "PBE0-D3(BJ) single points of the two unrelaxed fragments, in the DFT code (2 atoms): 17 s on 4 vCPUs (AMD EPYC)."]}